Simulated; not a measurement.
{"material": "amorphous Ge₃₈Se₆₂", "family": "infrared chalcogenide glasses", "design": {"base": "Ge", "second": "Se", "second_percent": 62, "third": null, "third_percent": 0, "fourth": null, "fourth_percent": 0}, "nominal_atomic_percent": {"Ge": 38.0, "Se": 62.0}, "method": "One cell of this glass, which learned potentials quenched from the melt and DFT then relaxed. One cell's values scatter about the glass's. The melts were cooled under a load, which was chosen to bring six trial glasses near their measured densities. So fast a quench leaves more disorder than a real glass has, and the composition may really crystallise or unmix. VASP then calculated the cells in r²SCAN+rVV10 at one k-point, without spin. A cell counts as relaxed if no force is over 0.15 eV/Å. A learned potential proposes how the ions follow a strain or a field, and directions in which it slides are pinned. That can leave one cell's modulus a fifth too high. The moduli are Voigt's averages, an upper bound. Neighbours are counted within 0.4 Å of the sum of their covalent radii but not across four-membered rings, and their means are over the atoms. The mean bond length averages each kind of bond's median. The formation energy is from the elements' crystals and molecules, whose runs had their own cutoff and k-meshes, with no correction. The electrons' responses are plain r²SCAN's. The spectrum is of independent electrons on a finer mesh, with the empty bands raised by HSE06's shift. Tauc's line is fitted where α is 100,000 to 400,000 per cm. The index is at 1550 nm, from that spectrum alone. The index leaves out the defects' absorption, below the Tauc gap or under 0.25 eV in r²SCAN. A nearly gapless cell's index can be a fifth from the others'.", "check_against_measurements": {"summary": "Against measurements on chalcogenide films and glasses, this method's mean error, and its root-mean-square error in a change, were: density 3% low and 4% (32 cases, and 1 with no value); Young's modulus 14% low and 20% (32 cases); index 7% high and 11% (18 cases); dielectric constant κ 4% high and 24% (8 cases, and 2 with no value); Tauc gap 22% low and 29% (27 cases). Over amorphous materials of all sorts, they were 1% high and 2% for 50 bond lengths, and 1% high and 13% for 53 coordination numbers. Between like materials the Tauc gap did no better than predicting no change. There were too few cases to judge dielectric constant κ. No formation energy or thermal conductivity was compared.", "properties": {"density": {"bar": "met", "least_change_taken_as_resolved": "10%"}, "Young's modulus": {"bar": "missed, with an error in a change of 20%, against a bar of 13% and 44% for predicting no change", "least_change_taken_as_resolved": "22%"}, "refractive index": {"bar": "missed, with an error in a change of 11%, against a bar of 3.5% and 22% for predicting no change", "least_change_taken_as_resolved": "13%"}, "mean bond length": {"bar": "missed, with an error in a change of 2.7% among films, against a bar of 2% and 22% for predicting no change", "least_change_taken_as_resolved": "4%"}, "mean coordination number": {"bar": "missed, with an error in a change of 13% (15% among films), against a bar of 10% and 69% for predicting no change", "least_change_taken_as_resolved": "17%"}}, "failed": {"Tauc gap, between like materials": "an error in a change of 29%, against a bar of 9% and 24% for predicting no change"}}, "atoms_in_the_cell": {"Ge": 38, "Se": 62}, "density_g_per_cm3": 4.433, "youngs_modulus_gpa": 20.893, "mean_coordination": 2.7, "mean_bond_length_angstrom": 2.398, "formation_energy_ev_per_atom": -0.182, "static_dielectric_constant": 11.71, "refractive_index": 2.76, "tauc_gap_ev": 1.3, "bulk_modulus_gpa": 16.207, "shear_modulus_gpa": 8.128, "electronic_dielectric_constant": 7.335, "hse06_gap_between_levels_at_gamma_ev": 1.274, "failures": [], "structure_from_the_learned_potential": {"cubic_cell_side_angstrom": 14.122, "positions_angstrom": {"Ge": [[8.503, 1.943, 11.005], [12.756, 4.8, 2.359], [1.693, 9.643, 8.578], [4.712, 0.513, 14.081], [3.483, 7.781, 9.417], [11.961, 10.736, 7.415], [9.28, 10.819, 4.976], [0.351, 7.853, 1.762], [13.362, 3.498, 7.748], [12.928, 2.246, 0.672], [6.304, 6.924, 6.868], [7.274, 8.267, 10.137], [1.673, 5.418, 7.488], [10.392, 13.756, 6.381], [13.937, 14.062, 7.679], [3.109, 12.408, 8.198], [11.608, 13.758, 2.338], [6.905, 11.898, 2.362], [7.389, 6.434, 0.783], [6.728, 13.341, 6.035], [11.077, 8.506, 10.193], [8.152, 2.539, 5.433], [2.055, 7.056, 12.542], [9.23, 4.62, 2.605], [7.84, 13.616, 12.598], [13.737, 11.232, 1.704], [6.744, 8.788, 5.097], [5.529, 4.4, 2.509], [4.937, 0.526, 3.515], [10.14, 5.74, 7.06], [5.053, 0.908, 10.098], [7.267, 10.087, 13.619], [9.537, 5.443, 9.675], [2.309, 3.828, 0.401], [3.964, 4.063, 11.189], [1.771, 0.355, 1.612], [13.285, 9.394, 12.879], [4.189, 6.936, 5.393]], "Se": [[5.431, 13.413, 12.087], [3.135, 10.59, 6.758], [5.391, 13.237, 8.53], [7.475, 10.676, 6.538], [3.169, 12.932, 0.584], [13.929, 5.47, 8.967], [7.898, 4.677, 6.371], [13.117, 2.552, 3.024], [10.987, 5.959, 3.394], [11.606, 10.29, 5.116], [0.529, 5.931, 3.111], [5.114, 6.073, 0.592], [1.14, 3.459, 6.268], [3.733, 5.384, 8.73], [1.615, 4.684, 12.19], [12.513, 4.467, 0.006], [8.386, 9.378, 3.352], [1.912, 7.386, 6.194], [4.669, 8.78, 3.917], [11.688, 0.425, 14.103], [9.161, 8.833, 8.852], [2.379, 7.942, 0.565], [12.464, 7.988, 0.503], [9.203, 2.333, 3.306], [4.528, 2.855, 13.759], [0.477, 11.23, 13.618], [7.359, 6.004, 10.793], [5.797, 1.804, 5.364], [8.666, 8.212, 13.979], [13.759, 11.839, 8.508], [8.939, 13.771, 10.539], [2.969, 1.887, 10.31], [0.638, 9.708, 3.208], [8.946, 4.71, 0.254], [3.785, 4.96, 4.14], [0.399, 8.177, 11.256], [4.185, 7.58, 11.712], [9.164, 13.136, 4.344], [8.756, 11.976, 14.035], [13.296, 1.601, 9.244], [10.125, 12.114, 8.067], [2.891, 1.733, 3.191], [12.484, 8.582, 8.273], [12.581, 0.192, 5.697], [7.424, 6.076, 3.239], [6.608, 10.222, 11.371], [8.887, 1.187, 7.307], [0.997, 1.69, 13.863], [11.405, 11.32, 1.73], [11.407, 10.287, 11.725], [6.448, 0.517, 1.647], [10.312, 3.318, 10.646], [2.101, 0.176, 7.088], [2.501, 11.473, 10.237], [6.582, 2.683, 9.788], [0.162, 13.29, 2.878], [8.046, 1.721, 13.345], [11.369, 3.654, 6.551], [5.557, 8.786, 8.493], [4.941, 12.416, 4.265], [11.168, 6.422, 11.198], [5.446, 10.507, 0.891]]}}, "structure_relaxed_by_dft": {"cubic_cell_side_angstrom": 14.208, "positions_angstrom": {"Ge": [[8.481, 2.122, 11.166], [12.894, 4.444, 2.173], [1.803, 9.909, 8.643], [4.502, 0.511, 0.016], [3.465, 7.626, 9.353], [11.995, 11.074, 7.589], [9.483, 10.942, 5.005], [0.389, 7.569, 1.632], [13.201, 3.716, 7.721], [13.109, 1.863, 0.348], [6.36, 7.022, 6.722], [7.332, 8.326, 10.466], [1.625, 5.414, 7.35], [10.44, 14.019, 6.332], [14.013, 0.128, 7.697], [3.215, 12.642, 8.181], [11.919, 13.53, 2.566], [6.735, 12.162, 2.523], [7.567, 6.573, 0.775], [6.935, 13.895, 6.113], [11.223, 8.693, 10.401], [8.278, 3.007, 5.149], [2.059, 7.052, 12.522], [9.466, 4.507, 2.391], [7.841, 13.832, 12.725], [13.766, 10.935, 2.027], [7.095, 8.824, 5.136], [5.694, 4.378, 2.337], [4.768, 0.544, 3.544], [9.959, 6.18, 7.485], [5.065, 0.954, 10.241], [7.256, 10.269, 13.815], [9.675, 5.65, 10.021], [1.954, 3.52, 0.186], [3.776, 4.037, 11.266], [1.313, 0.212, 1.663], [13.472, 9.388, 13.038], [4.306, 6.866, 5.273]], "Se": [[5.44, 13.563, 12.226], [3.243, 10.765, 6.792], [5.484, 13.525, 8.518], [7.68, 10.681, 6.547], [3.018, 13.019, 0.541], [13.982, 5.71, 8.818], [7.568, 5.173, 7.41], [13.465, 2.203, 2.722], [11.278, 5.697, 3.328], [11.869, 10.767, 5.254], [0.692, 5.525, 2.737], [5.295, 6.225, 0.599], [0.769, 3.576, 6.095], [3.651, 5.185, 8.62], [1.411, 4.755, 12.153], [12.335, 4.09, 14.096], [8.849, 9.204, 3.54], [2.091, 7.402, 6.091], [5.005, 8.747, 3.956], [11.912, 14.089, 0.113], [9.188, 9.063, 9.22], [2.432, 7.891, 0.483], [12.633, 7.727, 0.312], [9.346, 2.24, 2.982], [4.394, 2.842, 13.803], [0.492, 11.123, 14.051], [7.561, 6.121, 11.25], [5.882, 1.838, 5.269], [8.767, 8.486, 0.017], [13.851, 12.13, 8.622], [8.893, 14.046, 10.633], [2.918, 1.792, 10.398], [0.441, 9.174, 3.339], [9.21, 4.989, 0.077], [4.033, 4.828, 4.166], [0.577, 8.468, 11.277], [4.218, 7.299, 11.639], [9.244, 13.266, 4.319], [8.795, 12.139, 14.062], [13.361, 1.821, 9.24], [10.148, 12.473, 8.122], [2.77, 1.65, 3.136], [12.413, 8.849, 8.326], [12.649, 0.483, 5.728], [7.666, 5.928, 3.217], [6.341, 10.165, 11.623], [8.804, 1.37, 7.095], [0.863, 1.582, 13.243], [11.42, 11.097, 1.904], [11.636, 10.434, 11.937], [6.323, 0.466, 1.653], [10.354, 3.427, 10.752], [2.113, 0.294, 7.088], [2.661, 11.676, 10.245], [6.524, 2.821, 9.986], [0.258, 12.73, 3.362], [8.124, 1.83, 13.514], [11.041, 3.958, 6.843], [5.725, 8.565, 8.589], [4.828, 12.515, 4.221], [11.447, 6.59, 11.383], [5.431, 10.706, 0.986]]}}, "run_times": ["melt and quench on a learned NEP in LAMMPS, and an anneal on PET-MAD-S 1.6, 6 runs (100 atoms): 821 to 847 s each on 4 vCPUs (AMD EPYC).", "r²SCAN+rVV10 relaxation in VASP, 6 runs (100 atoms): 348 to 2,432 s each on 16 vCPUs (AMD EPYC, Intel Xeon).", "r²SCAN response to a field in VASP, 4 runs (100 atoms): 1,150 to 2,732 s each on 16 vCPUs (AMD EPYC, Intel Xeon).", "r²SCAN+rVV10 force constants in VASP, 4 runs (100 atoms): 336 to 607 s each on 16 vCPUs (AMD EPYC).", "r²SCAN+rVV10 elastic constants in VASP, 6 runs (100 atoms): 732 to 1,414 s each on 16 vCPUs (AMD EPYC, Intel Xeon).", "HSE06 levels in VASP, 4 runs (100 atoms): 154 to 227 s each on 16 vCPUs (AMD EPYC, Intel Xeon).", "r²SCAN optical spectrum in VASP, 4 runs (100 atoms): 423 to 670 s each on 16 vCPUs (AMD EPYC, Intel Xeon)."]}